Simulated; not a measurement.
{"fragment": "cyclo[CCHCHCHCH]", "formula": "C5H4", "face": "δ-Ni₂Si(100)", "about": "Part of a network of reactions for the thermal atomic layer deposition of Ni2Si on itself. The slab was cut from the crystal at rev-vdW-DF2's lattice (a = 5.016, b = 3.715, c = 7.040 Å), and is 6.9 Å thick, with its lowest 44% of atoms held and Ni outermost. In rev-vdW-DF2 it had the lowest surface energy, by only 1 to 3%, of 57 endings of 9 low-index faces that aren't polar, each in its smallest cell, at chemical potentials midway between those of the film's equilibria with its two neighbouring solids. In rev-vdW-DF2's tests of this slab with Cl, CO and an adatom, a finer k-mesh than the energies' moved an energy of adsorption by up to 0.007 eV (0.5%), a wider cell (where the site was the same) by 0.009 eV (0.7%), and more held layers by 0.07 eV (5.0%), where the percentages are of those energies' mean size. The film is taken to be this form of the crystal, though it may grow in another, or be amorphous.", "method": "Plane-wave PAW DFT. rev-vdW-DF2 made the structures and vibrations, from starts that learned potentials proposed, and r²SCAN+rVV10, optB88-vdW and RPBE are single points on those structures. optB88-vdW is close kin to rev-vdW-DF2, so their agreement shows little, and RPBE has no dispersion, so it binds large fragments too weakly. A star marks what is adsorbed. Each fragment is alone in its cell on a clean face, where a film that grows is crowded and rough. Energies are electronic, with no zero-point energy unless they say so. The slab is Ni48Si24, with its lowest 32 atoms held, in a cell of 1.05 nm² by 22.5 Å, with a dipole correction. Its k-mesh is 2×2 shifted for structures and 3×3 for energies, which are extrapolated from a Gaussian smearing of 0.2 eV. Each energy had a search for lower electronic states. rev-vdW-DF2's also tested for a magnet, and the other methods have spin only where it found one. Free molecules and solids were relaxed in rev-vdW-DF2 too, in cells and meshes of their own, and each method has one cutoff for them and the slab. Atoms count as bonded within 1.22 times the sum of their covalent radii plus 0.1 Å, and hollows of different stacking aren't told apart. Wavenumbers are with the slab held still, so by the reduced mass the stretch of a bond to one of its atoms is too low, by up to about half where that atom is much the lighter.", "search": "The learned potential PET-MAD relaxed 112 starts, which were made by docking it at random sites. It then tried 96 changes to the lowest. Another learned potential relaxed 144 more starts. DFT relaxed 5 of the proposed structures.", "known_errors": ["Against 9 binding energies of H, O and small molecules on Ru, Rh and Ir, derived from measurements, the mean absolute error was 0.33 eV (29% of the mean size) in rev-vdW-DF2, 0.49 (43%) in r²SCAN+rVV10, 0.33 (29%) in optB88-vdW and 0.29 (25%) in RPBE. In rev-vdW-DF2, all of them were too strong. RPBE's error is mostly that of NH₃ and two alkanes, which it binds too weakly or not at all. In rev-vdW-DF2, 7 differences between them of over 0.2 eV (0.61 on average) were 25% off, and 100% had the right sign. So rev-vdW-DF2 missed our pass mark (0.2 eV and 25%, with differences under 50% off and 85% right in sign). Trends between faces are barely tested. No measured case had a halogen, a precursor or a large ligand, or was on Mo or a compound.", "A random 75 early fragments were searched again, about three times as hard and from another seed. In rev-vdW-DF2 that found a state over 0.1 eV lower (3% of a mean formation energy) in 6 of them, by at most 0.8 eV. The larger ones among them had had about 50 to 65 starts on PET-MAD, where later ones have 112."], "formation_energy_eV": {"reaction": "5 CH4(g) → cyclo[CCHCHCHCH]* + 8 H2(g)", "rev-vdW-DF2": 5.41, "r²SCAN+rVV10": 5.96, "optB88-vdW": 5.52, "RPBE": 6.96, "range": "1.55 eV, 26% of their mean size (0.55 eV without RPBE)", "signs": "agree"}, "in_rev-vdW-DF2": {"bonded": "C to 2 Ni; C to 1 Ni (×4)", "bonds_to_the_slab_Å": {"C1–Ni(s)": [1.93, 2.21], "C2–Ni(s)": [2.18], "C4–Ni(s)": [2.15], "C6–Ni(s)": [2.11], "C8–Ni(s)": [2.11]}, "own_bonds_Å": {"C1–C2": 1.47, "C2–H3": 1.09, "C2–C4": 1.43, "C4–H5": 1.09, "C4–C6": 1.42, "C6–H7": 1.09, "C1–C8": 1.45, "C6–C8": 1.44, "C8–H9": 1.09}, "bader_charge_e": -0.43, "bader_charges_e": {"C1": -0.25, "C2": -0.14, "H3": 0.07, "C4": -0.09, "H5": 0.07, "C6": -0.1, "H7": 0.07, "C8": -0.12, "H9": 0.06}, "work_function_eV": {"clean": 4.95, "with_it": 4.42}, "d_band_centre_of_the_bonded_atoms_when_clean_eV": -1.33, "largest_move_of_a_slab_atom_Å": 0.51, "wavenumbers_cm-1": "85 166 187 256 281 293 548 575 785 798 806 820 866 890 992 1000 1035 1081 1126 1243 1282 1355 1386 3104 3111 3129 3142", "poses_and_their_eV_above_it_on_the_structures_mesh": [["C to 2 Ni; C to 1 Ni (×4)", 0.0], ["C to 2 Ni and 1 Si (×2); C to 1 Ni (×2)", 0.01], ["C to 1 Ni and 1 Si; C to 1 Ni (×3)", 0.12], ["C to 1 Ni and 1 Si; C to 1 Ni (×4)", 0.18]], "structure_Å": "C1 0.00 0.00 1.29; C2 1.40 0.24 1.64; H3 1.90 1.21 1.59; C4 1.97 -0.94 2.23; H5 2.99 -1.03 2.62; C6 0.97 -1.94 2.26; H7 1.07 -2.95 2.66; C8 -0.22 -1.38 1.68; H9 -1.17 -1.90 1.61; Ni(s) 1.32 -1.42 0.24; Ni(s) -1.12 1.01 0.09"}, "run_times": ["a search for a fragment's poses with the learned potential PET-MAD (81 atoms): 861 s on 16 vCPUs (AMD EPYC).", "relaxations with a learned potential, and not DFT (81 atoms): 33 s on one shared H100.", "rev-vdW-DF2 relaxation of a slab, 6 runs (72 to 81 atoms): 23 to 193 s each on 16 vCPUs (AMD EPYC, Intel Xeon).", "rev-vdW-DF2 single point on a slab, with a search for lower electronic states, 4 runs (72 to 81 atoms): 21 to 308 s each on 16 vCPUs (AMD EPYC, Intel Xeon).", "r²SCAN+rVV10 single point on a slab, with a search for lower electronic states, 2 runs (72 to 81 atoms): 89 to 115 s each on 16 vCPUs (AMD EPYC).", "optB88-vdW single point on a slab, with a search for lower electronic states, 2 runs (72 to 81 atoms): 32 to 42 s each on 16 vCPUs (AMD EPYC).", "RPBE single point on a slab, with a search for lower electronic states, 2 runs (72 to 81 atoms): 26 to 53 s each on 16 vCPUs (AMD EPYC).", "rev-vdW-DF2 force constants of an adsorbate by finite differences in the DFT code, 2 runs (81 atoms): 349 to 421 s each on 16 vCPUs (AMD EPYC)."]}